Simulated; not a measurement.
{"formula": "La4Bi2O9", "space_group": "P1", "property": "refractive index and optical absorption", "method": {"name": "r²SCAN by independent particles, moved to HSE06's gap, without excitons, local fields, phonons or spin–orbit coupling", "program": "dft", "known_error": "In our tests on 54 crystals with direct gaps over 1.2 eV, it missed the refractive index measured below the gap by 3% on average, while Abbe numbers were about a quarter too high, and absorption near the edge was often only half the measured."}, "notes": ["If p, d or f levels of Bi form a band edge, spin–orbit coupling mixes them, which can brighten a weak or forbidden transition, though not one that parity forbids, and can shrink the spread between polarisations. r²SCAN misplaces the f levels of La, so the transitions from or to them are unreliable.", "The onsets share the error of HSE06's gap. In our tests on 150 semiconductors to which it gave 1 to 4 eV, HSE06 missed the measured gap by 0.3 eV on average, and was up to about 1 eV too narrow in ionic ones.", "Coordinates of k are in the reciprocal axes of the conventional cell.", "The remaining notes are on the crystal's structure and ground state.", "With spin–orbit coupling a gap in r²SCAN is usually too narrow, so it needn't be nearer the real one than the gap without."], "caution": "Some of these results are doubtful; see the notes after them.", "values": {"refractive_index_at_long_wavelengths": 2.01, "electronic_permittivity": 4.05, "refractive_index_at_589_nm": 2.07, "refractive_index_at_589_nm_by_polarisation": {"at 47° from c": 2.03, "at 43° from c": 2.07, "at 47° from a": 2.12}, "birefringence_at_long_wavelengths": 0.077, "birefringence_at_589_nm": 0.091, "abbe_number": 23, "onset_of_direct_absorption_at_1_per_μm_eV": 3.89, "onset_above_band_gap_eV": 0.29, "onset_of_direct_absorption_at_10_per_μm_eV": 4.37, "direct_absorption_at_589_nm_per_μm": 0, "efficiency_of_an_ideal_solar_cell_0.5_μm_thick_by_direct_absorption_percent": 0.1}, "structure": {"cell": {"a": 5.815, "b": 5.842, "c": 9.325, "alpha": 108.78, "beta": 93.94, "gamma": 92.45}, "sites": [["La", "1a", 0, 0, 0], ["La", "1a", 0.0092, 0.3597, 0.723], ["La", "1a", 0.0465, 0.6783, 0.3611], ["La", "1a", 0.5638, 0.4941, 0.0176], ["Bi", "1a", 0.4609, 0.8434, 0.7441], ["Bi", "1a", 0.6219, 0.0811, 0.3179], ["O", "1a", 0.1668, 0.598, 0.5796], ["O", "1a", 0.2702, 0.1703, 0.8591], ["O", "1a", 0.2928, 0.7077, 0.9003], ["O", "1a", 0.3832, 0.7468, 0.2599], ["O", "1a", 0.7608, 0.6578, 0.844], ["O", "1a", 0.7666, 0.1747, 0.8648], ["O", "1a", 0.8241, 0.8332, 0.1748], ["O", "1a", 0.837, 0.3302, 0.2028], ["O", "1a", 0.8519, 0.0498, 0.4926]], "relaxed_in": "r²SCAN", "starting_structure": "a calculated one from the Materials Project"}, "ground_state": {"method": "r²SCAN", "program": "dft", "energy_above_hull_meV_per_atom": 96, "magnetic_order": "none"}, "notes_on_the_results": {"notes": ["Every transition is moved up by 0.75 eV, which makes the least direct gap 3.82 eV, as in HSE06. The band gap in HSE06 is 3.61 eV, and without phonons nothing is absorbed between the two.", "The transition across r²SCAN's least direct gap, at a point near k = (0.01, 0.52, −0.39), is weak: its Kane energy 2|p|²/m is 0.07 eV, as a mean over polarisations. The first transition at that point whose mean Kane energy is 1 eV or more lies 2.06 eV higher.", "Some polarisation reaches 1 per μm at 3.84 eV, and at 4.07 eV all of them do, a spread of 0.23 eV. The first polarisation lies at 9° from b and the last at 14° from a, 89° apart.", "Up to 11 eV, the mean ε₂, smoothed, has a peak of 6.4 at 7.5 eV.", "Spin–orbit coupling, which is left out, narrows the least direct gap by 0.14 eV, and may move the onsets by as much.", "The remaining notes are on the crystal's structure and ground state.", "The crystal's relaxation moved far from the starting structure.", "Without spin–orbit coupling, a wide gap in r²SCAN of an oxide of Bi is typically within about 10% of the measured edge of absorption."]}, "run_times": {"this_property": ["HSE06 single point with band energies (15 atoms, 36 k-points, bands at 3 k-points): 42 s on 16 vCPUs (AMD EPYC).", "r²SCAN single point with independent-particle optics, 2 runs (15 atoms, 72 k-points): 24 s (1 k-point for the optics, 76 empty bands) and 4.6 min (106 empty bands) on 16 vCPUs (AMD EPYC).", "Together these used 92 vCPU-minutes."]}}